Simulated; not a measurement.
{"formula": "NaCeTi2O6", "space_group": "Pmn2_1", "property": "effective masses", "method": {"name": "r²SCAN+U without spin–orbit coupling or phonons, as the bare bands' conductivity masses, averaged over each edge's carriers at 300 K", "program": "The DFT code and BoltzTraP2 26.3.1"}, "notes": ["A carrier's mass is the harmonic mean over directions.", "The distance to the next band is the least at one k-point, among the states within 0.1 eV of the edge.", "The moments are held in their order, which a real crystal may have lost at 300 K. Another order, even of nearly the same energy, can halve or double a heavy mass.", "Values are capped at 50 mₑ. A heavier mass is only rough, and the interpolation's noise can make it far too light.", "These masses can depend strongly on the U, and with the same U two codes differed by a quarter in one of our tests. Real carriers in such a crystal may hop as small polarons, which are left out.", "Coordinates of k are in the reciprocal axes of the conventional cell.", "The remaining notes are on the crystal's structure and ground state.", "In our tests on UO₂, CeO₂ and CeF₃, the gap in r²SCAN+U was about 1 to 3 eV too narrow (against the measured gaps in Chen and Kaltsoyannis, J. Phys. Chem. C 126, 11426, 2022; Lukens et al., Chemical Science, 2023; and Itoh et al., Journal of Luminescence, 2009).", "r²SCAN+U can choose the wrong magnetic order, or give one to a crystal that really has none."], "caution": "Some of these results are doubtful; see the notes after them.", "values": {"electron_mass_mₑ": 1.1, "electron_masses_by_direction_mₑ": {"along a": 0.66, "along b": 1.5, "along c": 1.5}, "electron_density_of_states_mass_mₑ": 1.4, "effective_density_of_conduction_states_at_300_K_per_cm3": 3.9e+19, "conduction_bottom_at": "Γ", "distance_to_the_next_conduction_band_of_its_spin_eV": 0.02, "hole_mass_mₑ": "over 50", "hole_masses_by_direction_mₑ": {"along c": "over 50", "along b": "over 50", "along a": "over 50"}, "hole_density_of_states_mass_mₑ": 34, "effective_density_of_valence_states_at_300_K_per_cm3": 5e+21, "valence_top_at": "zone-boundary point k = (0, 0.5, 0)", "distance_to_the_next_valence_band_of_its_spin_eV": 2.04}, "structure": {"cell": {"a": 7.694, "b": 5.466, "c": 5.424}, "sites": [["Na", "2a", 0, 0.2249, 0], ["Ce", "2a", 0, 0.7168, 0.4895], ["Ti", "4b", 0.2487, 0.2459, 0.4937], ["O", "2a", 0, 0.261, 0.5623], ["O", "2a", 0, 0.7629, 0.9279], ["O", "4b", 0.2142, 0.9646, 0.283], ["O", "4b", 0.2161, 0.4691, 0.2176]], "relaxed_in": "r²SCAN+U (U = 1 eV on Ce and 1.4 eV on Ti)", "starting_structure": "a guess, made by putting other elements into another crystal's structure, and relaxing or resizing it with learned potentials"}, "ground_state": {"method": "r²SCAN+U", "program": "dft", "energy_above_hull_meV_per_atom": 0, "magnetic_order": "antiferromagnetic", "kind_of_order_is_decided_in_this_method": false}, "notes_on_the_results": {"notes": ["Holes, whose edge lies at the zone-boundary point k = (0, 0.5, 0): 55 mₑ along c, 57 along b and 59 along a, with a harmonic mean of 57. Their density-of-states mass, with all bands and valleys, is 34.1 mₑ. At the edge's own wavevector, the next band of its spin lies 2.34 eV lower. Among the states within 0.1 eV of the edge, that vertical distance falls to about 2.04 eV.", "HSE06 puts the valence top at Γ, so the holes' masses may differ from these.", "The gap of these bands, 0.70 eV, is well under HSE06's, 1.93, so their edges may be other states than the real ones, or have other shapes.", "The conduction band may be cerium's 4f, which r²SCAN misplaces.", "The remaining notes are on the crystal's structure and ground state.", "The magnetic order is undecided, since the lowest states are too close to rank with confidence.", "The gap depends on the order: in r²SCAN+U and on the same k-points, another state, with a net moment of 1.0 μB per formula unit, has a gap that is 0.11 eV narrower."], "on_the_method": {"known_error": "We have no test on magnets or on bands as narrow as its holes', whose masses depend strongly on the functional and the U, and whose real carriers often hop as small polarons."}}, "run_times": {"this_property": ["r²SCAN+U single point with band energies, 6 runs (20 atoms, 200 k-points, spin-polarised): from 82 s (bands at 1 k-point) to 2.1 min (bands at 78 k-points) on 16 vCPUs, summing to 9.7 min.", "BoltzTraP2, band interpolation and Boltzmann transport (20 atoms, 10 bands, 588 irreducible k-points): 6 s on 4 vCPUs (Intel Xeon).", "Together these used 2.6 vCPU-hours."]}}